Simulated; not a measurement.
{"formula": "Pa3Rh3Sb4", "space_group": "I-43d", "property": "point defect", "of": {"defect": "Se on Sb's site"}, "method": {"name": "HSE06 supercell at one k-point, with the atoms held where r²SCAN left them after a search in PBEsol, and corrected for its size", "program": "VASP 6.6.1, with our DFT code for the band gap and the permittivities, and pydefect 0.10.1 for the correction"}, "notes": ["Charges from +1 to −1 were calculated, in a supercell of 60 atoms whose images lie 9.6 Å apart. There, at one mean-value k-point, away from Γ, VASP relaxed ten defect structures with PBEsol, and then, with r²SCAN, the best at each charge that the defect held. A relaxation stops, often at its first step in the second functional, once it is predicted to gain under 4 meV more in the first or 8 meV in the second, and that gain is counted. One that runs out of steps may have up to 50 meV left. The size correction (after Kumagai and Oba) uses a static permittivity of 54.", "Only the nearest neighbours are listed, so longer bonds may be left out.", "The remaining notes are on the crystal's structure and ground state.", "Few compounds of Pa have been made, so a missing competing phase is likelier than usual."], "caution": "Some of these results are doubtful; see the notes after them.", "values": {"host_band_gap_eV": 0.91, "stable_charges": [1, 0], "further_charges_may_be_stable": true, "transition_levels": [{"charges": "+1/0", "above_valence_band_eV": 0.52, "below_conduction_band_eV": 0.39}]}, "structure": {"cell": {"a": 9.608}, "sites": [["Pa", "12a", 0.375, 0, 0.25], ["Rh", "12b", 0.875, 0, 0.25], ["Sb", "16c", 0.0854, 0.0854, 0.0854]], "relaxed_in": "r²SCAN", "starting_structure": "a calculated one from the Alexandria database"}, "ground_state": {"method": "r²SCAN", "program": "our DFT code", "energy_above_hull_meV_per_atom": 0, "magnetic_order": "none"}, "notes_on_the_results": {"notes": ["VASP then ran HSE06 on two of the defect's structures and on the perfect cell, with the atoms held. Those are the states that were stable in r²SCAN or might become so, and the hybrid hasn't tested any other charge. The valence-band top is the perfect cell's highest level, moved by r²SCAN's step from its k-point to the true top, and the gap of 0.9 eV is HSE06's by our DFT code. These values leave out spin–orbit coupling, which narrows the ground state's gap by 0.08 eV.", "As the Fermi level rises through the gap, the defect's charge goes from +1 to 0. (+1/0) lies 0.52 eV above the valence-band top and 0.39 eV below the conduction-band bottom. No negative state was found to be stable in the gap.", "Counting from the valence-band top, the study from r²SCAN's energies, in the same gap, has (+1/0) shallow, about 0.021 eV from the conduction-band bottom by a hydrogen-like model.", "At a charge of +1, it has 3 Rh at 2.62 Å, where Sb had 3 Rh at 2.69 Å. At a charge of 0, with one unpaired electron and 91% of the atoms' spin on one Pa, it has 3 Rh at 2.62 Å, where Sb had 3 Rh at 2.69 Å.", "At a charge of 0, HSE06 leaves a force of 0.8 eV/Å, net of any in the perfect cell, on an atom, so that state might gain up to some tenths of an eV by relaxing.", "Much of the conduction-band bottom lies on Pa, whose 5f levels r²SCAN misplaces, so the defect's levels are less sure than usual. At a charge of −1 the extra electrons spread widely from each of the search's usual starting structures that settled in PBEsol, whose conduction band lies too low. So four distorted starting structures were relaxed again at a k-point where that band lies 0.09 eV higher. None gave a settled structure with those electrons localised in the gap. A DX centre isn't ruled out.", "The remaining notes are on the crystal's structure and ground state.", "The ground state's band edges weren't searched for again with spin–orbit coupling, so its gap with that may be too wide.", "In r²SCAN, a gap as narrow as this crystal's is often half the real one, or less."], "on_the_method": {"known_error": "Twenty donors' levels were 0.13 eV from measured ones on average, but the eight deeper than 0.1 eV were 0.3 off and the worst 1.2."}}, "run_times": {"this_property": ["Our DFT code, r²SCAN single point (20 atoms, 3×3×3 k-mesh): 23 s on 4 vCPUs (Intel Xeon).", "Our DFT code, HSE06 single point with band energies (20 atoms, 32 k-points, bands at 3 k-points): 2.8 min on 16 vCPUs (AMD EPYC).", "Our DFT code, r²SCAN single point with band energies (20 atoms, 4×4×4 k-mesh, bands at 4 k-points): 54 s on 4 vCPUs (Intel Xeon).", "Our DFT code, r²SCAN DFPT Γ-point phonons, permittivity and Born charges with their ground state (20 atoms, 5×5×5 k-mesh, 8×8×8 k-mesh for the field's response in a reduced basis): 22 min on 32 vCPUs (Intel Xeon).", "pydefect, finite-size charge corrections, 10 runs: 2 to 3 s each on 4 vCPUs, summing to 21 s.", "Its runs, timed or not, include those on the perfect crystal, and the semilocal search for the defect's structures."]}}